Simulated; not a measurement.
{"formula": "Mn7SiO12", "space_group": "I4_1/acd", "property": "effective masses", "method": {"name": "r²SCAN+U without spin–orbit coupling or phonons, as the bare bands' conductivity masses, averaged over each edge's carriers at 300 K", "program": "The DFT code and BoltzTraP2 26.3.1"}, "notes": ["A carrier's mass is the harmonic mean over directions.", "The distance to the next band is the least at one k-point, among the states within 0.1 eV of the edge.", "A density-of-states mass is that of one band with both spins which would hold as many carriers.", "The moments are held in their order, which a real crystal may have lost at 300 K. Another order, even of nearly the same energy, can halve or double a heavy mass.", "These masses can depend strongly on the U, and with the same U two codes differed by a quarter in one of our tests. Real carriers in such a crystal may hop as small polarons, which are left out.", "Coordinates of k are in the reciprocal axes of the conventional cell.", "The remaining notes are on the crystal's structure and ground state.", "In our tests on oxides of divalent Mn or Ni, the gap in r²SCAN with a U was mostly too narrow, by up to 1.8 eV.", "r²SCAN+U can choose the wrong magnetic order, or give one to a crystal that really has none."], "caution": "Some of these results are doubtful; see the notes after them.", "values": {"electron_mass_mₑ": 2.3, "electron_masses_by_direction_mₑ": {"in the ab plane": 2.0, "along c": 3.2}, "electron_density_of_states_mass_mₑ": 2.8, "effective_density_of_conduction_states_at_300_K_per_cm3": 1.2e+20, "conduction_bottom_at": "near k = (0.45, 0.45, 0)", "distance_to_the_next_conduction_band_of_its_spin_eV": 0.0, "distance_to_the_conduction_bottom_of_the_other_spin_eV": 1.83, "hole_mass_mₑ": 36, "hole_masses_by_direction_mₑ": {"in the ab plane": 36, "along c": 36}, "hole_density_of_states_mass_mₑ": 15, "effective_density_of_valence_states_at_300_K_per_cm3": 1.4e+21, "valence_top_at": "near k = (0.45, 0.45, 0)", "distance_to_the_next_valence_band_of_its_spin_eV": 0.0, "distance_to_the_valence_top_of_the_other_spin_eV": 1.82}, "structure": {"origin_choice": 2, "cell": {"a": 9.469, "c": 18.76}, "sites": [["Mn", "8b", 0, 0.25, 0.125], ["Mn", "16c", 0, 0, 0], ["Mn", "16e", 0.0344, 0, 0.25], ["Mn", "16f", 0.2326, 0.4826, 0.125], ["Si", "8a", 0, 0.25, 0.375], ["O", "32g", 0.0791, 0.1351, 0.9249], ["O", "32g", 0.1049, 0.1022, 0.6953], ["O", "32g", 0.144, 0.0738, 0.057]], "relaxed_in": "r²SCAN+U (U = 1.7 eV on Mn)", "starting_structure": "a measured one from the Crystallography Open Database"}, "ground_state": {"method": "r²SCAN+U", "program": "dft", "energy_above_hull_meV_per_atom": 0, "magnetic_order": "ferromagnetic"}, "notes_on_the_results": {"notes": ["Two bands of one spin meet at the conduction bottom, to within 5 meV.", "HSE06 puts the valence top near k = (0.33, 0, 1), so the holes' masses may differ from these.", "The gap of these bands, 0.57 eV, is well under HSE06's, 1.60, but HSE06 can overstate the gaps of such compounds, so either may be the nearer.", "The real crystal may be a metal, without these band edges."], "on_the_method": {"known_error": "We have no test on magnets or on bands as narrow as its holes', whose masses depend strongly on the functional and the U, and whose real carriers often hop as small polarons."}}, "run_times": {"this_property": ["r²SCAN+U single point with band energies, 11 runs (80 atoms, 75 k-points, spin-polarised): from 50 s (bands at 12 k-points) to 5.6 min (bands at 104 k-points) on 16 vCPUs (AMD EPYC), summing to 42 min.", "BoltzTraP2, band interpolation and Boltzmann transport (80 atoms, 17 bands, 193 irreducible k-points): 6 s on 4 vCPUs (AMD EPYC).", "Together these used 11 vCPU-hours."]}}